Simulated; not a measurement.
{"formula": "Y2MgNiO6", "space_group": "P2_1/c", "property": "relaxed structure and formation energy", "method": {"name": "r²SCAN+U (U = 2.4 eV on Ni)", "program": "dft", "known_error": "On oxides and halides with a U in our tests, it missed measured formation enthalpies by 0.03 eV per atom and volumes by 1% on average. Its competing phases and elements may have used any of our builds. Put on one zero, their energies agreed within 0.13 meV per atom in nine of ten, but about one magnetic run in fifty ended in another state."}, "notes": ["A learned potential took the relaxation's first steps, and DFT finished it. No distortion of lower symmetry was looked for, except any that an order of spins or orbitals brings, so the crystal may be unstable against one.", "The hull is built from a list of measured and predicted phases of these elements, in the same method. Most of those were relaxed by a learned potential and then loosely by DFT, which in a few left the potential's cell as it was.", "The energies of the metals with a U, and of O₂, F₂ and Cl₂, each have a shift that is fitted to measured formation enthalpies.", "A label such as O1 counts that element's sites, in the structure's order.", "The formation energy is relative to hcp Y (ferromagnetic in r²SCAN, unlike the real metal; the moments lower that metal by about 40 meV per Y atom), hcp Mg, Ni's fitted energy and O₂'s fitted energy.", "In a compound of low-spin Fe, Co or Ni without moments, the gap in r²SCAN+U can be too wide as well as too narrow."], "values": {"formation_energy_eV_per_atom": -2.851, "energy_above_hull_meV_per_atom": 13, "band_gap_eV": 1.93, "gap_is_direct": false, "least_direct_gap_eV": 2.04, "density_g_per_cm3": 5.56, "volume_Å3_per_atom": 10.66, "magnetic_order": "none", "dimensions_of_bonding": 3, "is_polar": false, "nearest_neighbours_Å": {"Ni–O": 1.87, "Mg–O": 2.02, "Y–O": 2.25}, "neighbours": {"Y": "8 O at 2.25 to 2.62 Å [1 more O at 3.08 Å]", "Mg": "6 O (2 at 2.02 and 4 at 2.05 Å) [MgO₆ octahedron]", "Ni": "6 O (2 at 1.87, 2 at 1.88 and 2 at 1.89 Å) [NiO₆ octahedron]", "O1": "1 Ni at 1.87 Å, 1 Mg at 2.02 Å and 2 Y at 2.25 and 2.29 Å", "O2": "1 Ni at 1.88 Å, 1 Mg at 2.05 Å and 3 Y (1 at 2.28, 1 at 2.48 and 1 at 2.60 Å)", "O3": "1 Ni at 1.89 Å, 1 Mg at 2.05 Å and 3 Y (1 at 2.30, 1 at 2.45 and 1 at 2.62 Å)"}, "shortest_distances_of_other_pairs_Å": {"Y–Mg": 3.02, "Y–Ni": 3.03, "Y–Y": 3.66, "Mg–Ni": 3.73}, "lowest_mixture_of_other_formulas": [{"formula": "YNiO3", "space_group": "Pnma", "share_of_atoms": 0.417, "formation_energy_eV_per_atom": -2.508, "structure_is_from": "the Materials Project"}, {"formula": "Y2O2(O2)", "space_group": "C2/m", "share_of_atoms": 0.25, "formation_energy_eV_per_atom": -3.329, "structure_is_by_analogy": true}, {"formula": "Mg6NiO8", "space_group": "Fm-3m", "share_of_atoms": 0.25, "formation_energy_eV_per_atom": -2.629, "structure_is_by_analogy": true}, {"formula": "Y2O3", "space_group": "Ia-3", "share_of_atoms": 0.083, "formation_energy_eV_per_atom": -3.96, "structure_is_from": "the Materials Project"}], "energy_above_that_mixture_meV_per_atom": 13}, "structure": {"cell": {"a": 5.212, "b": 5.481, "c": 9.087, "beta": 124.79}, "sites": [["Y", "4e", 0.2658, 0.0666, 0.7491], ["Mg", "2a", 0, 0, 0], ["Ni", "2d", 0.5, 0, 0.5], ["O", "4e", 0.1627, 0.0312, 0.2606], ["O", "4e", 0.2563, 0.6898, 0.0484], ["O", "4e", 0.3682, 0.212, 0.0531]], "relaxed_in": "r²SCAN+U (U = 2.4 eV on Ni)", "before_relaxation": {"source": "a calculated one from the Open Quantum Materials Database", "space_group": "P2_1/c", "cell": {"a": 5.213, "b": 5.583, "c": 9.078, "beta": 124.91}, "sites": [["Y", "4e", 0.2712, 0.0743, 0.7506], ["Mg", "2a", 0, 0, 0], ["Ni", "2d", 0.5, 0, 0.5], ["O", "4e", 0.1576, 0.029, 0.2602], ["O", "4e", 0.2535, 0.6866, 0.0498], ["O", "4e", 0.3654, 0.2001, 0.0549]]}}, "notes_on_the_results": {"notes": ["Through its 8 O, Y shares faces with 1 Mg and 1 Ni, edges with 4 Y, 2 Mg and 2 Ni, and corners with 6 Y, 1 Mg and 1 Ni. Through its 6 O, Mg shares faces with 2 Y, edges with 4 Y, and corners with 2 Y and 6 Ni. Through its 6 O, Ni shares faces with 2 Y, edges with 4 Y, and corners with 2 Y and 6 Mg.", "Another structure of this formula, one built by analogy with a form of La₂MgNiO₆, in space group R-3, lies 40 meV per atom above the crystal.", "No moments survive from a start with parallel spins.", "Occupations of the d shells' natural orbitals, out of 1 for each spin, with U = 2.4 eV on Ni: Ni, 1.00 × 3, 0.53, 0.52 in both spins.", "The band gap is indirect, from Γ to the zone-boundary point k = (0.5, 0.5, −0.5). The least direct gap lies at Γ. Here k is in the reciprocal axes of the conventional cell."]}, "run_times": {"relaxation_and_ground_state": ["The learned potential PET-OMat, first guess at the structure, which DFT may not use (20 atoms): 11 s on 4 vCPUs (AMD EPYC).", "r²SCAN+U single point, 2 runs (20 atoms, spin-polarised): 24 s (36 k-points) and 28 s (48 k-points) on 4 vCPUs (AMD EPYC).", "r²SCAN+U single point (20 atoms, 200 k-points): 10 s on 16 vCPUs (AMD EPYC).", "r²SCAN+U relaxation (20 atoms, 48 k-points, 5 steps): 10 s on 16 vCPUs (AMD EPYC).", "r²SCAN+U search for the lowest filling of the orbitals (20 atoms, 12 k-points, spin-polarised, light settings): 85 s on 4 vCPUs (AMD EPYC).", "r²SCAN+U single point with band energies, 3 runs (20 atoms, 200 k-points): from 9 s (bands at 20 k-points) to 14 s (bands at 103 k-points) on 16 vCPUs (AMD EPYC), summing to 33 s.", "Together these used 24 vCPU-minutes."]}}